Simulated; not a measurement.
{"formula": "DyWB4", "space_group": "Pbam", "property": "elastic stiffness", "method": {"name": "r²SCAN, from the stresses under strains of about 1% with the atoms relaxed, at 0 K", "program": "our DFT code", "known_error": "In our tests of r²SCAN on semiconductors and insulators without moments, the bulk modulus was typically 6% from the measured one (167 crystals), and the shear modulus 4%, mostly too high (57)."}, "notes": ["The constants are the independent ones, in Voigt's notation, with x along a and y in the plane of a and b.", "The first three moduli are a polycrystal's, as Hill's means of Reuss's and Voigt's bounds, and they give the sound speeds and the Debye temperature. The hydrostatic bulk modulus is a single crystal's, in the limit of zero pressure. The minimum conductivity is Cahill's estimate of what vibrations alone would carry in the same solid fully disordered, at high temperature, and isn't the crystal's.", "An elastically stable crystal can still have unstable vibrations.", "With 4f held in the core, any softening from those electrons' order or their response to a strain is left out. In our tests on 19 such crystals of trivalent lanthanides, eight of them elements, the bulk modulus was typically 4% from the measured one.", "The values leave out spin–orbit coupling.", "The remaining notes are on the crystal's structure and ground state.", "Dy is calculated as trivalent, with its 4f electrons held in the core, so their moment and levels are left out. Its PAW file is pslibrary's, regenerated with an added f projector that was set by agreement with VASP.", "In an intermetallic compound, boride, carbide or silicide of a transition metal, the gap in r²SCAN can be too wide as well as too narrow.", "The ground state's values with spin–orbit coupling are our DFT code's without it, plus the changes that VASP finds in r²SCAN, since our DFT code can't add it with our PAW files that hold 4f electrons in the core."], "values": {"bulk_modulus_GPa": 232, "shear_modulus_GPa": 208, "young_modulus_GPa": 481, "poisson_ratio": 0.15, "elastically_stable": true, "elastic_constants_GPa": {"C11": 512, "C12": 88.9, "C13": 105, "C22": 508, "C23": 115, "C33": 450, "C44": 219, "C55": 217, "C66": 222}, "density_g_per_cm3": 10.2, "hydrostatic_bulk_modulus_GPa": 232, "bulk_modulus_bounds_GPa": [232, 232], "shear_modulus_bounds_GPa": [207, 209], "universal_anisotropy_index": 0.04, "bulk_over_shear_modulus": 1.11, "young_moduli_along_x_y_z_GPa": [480, 470, 409], "linear_compressibilities_along_x_y_z_per_TPa": [1.4, 1.37, 1.54], "longitudinal_sound_speed_km_per_s": 7.06, "transverse_sound_speed_km_per_s": 4.52, "mean_sound_speed_km_per_s": 4.96, "debye_temperature_K": 673, "minimum_lattice_thermal_conductivity_W_per_m_K": 1.9}, "structure": {"cell": {"a": 6.021, "b": 11.636, "c": 3.617}, "sites": [["Dy", "4g", 0.1273, 0.1494, 0], ["W", "4g", 0.1299, 0.416, 0], ["B", "4h", 0.0239, 0.6931, 0.5], ["B", "4h", 0.1137, 0.5473, 0.5], ["B", "4h", 0.1339, 0.9681, 0.5], ["B", "4h", 0.2136, 0.8138, 0.5]], "relaxed_in": "r²SCAN", "starting_structure": "a calculated one from the Materials Project"}, "ground_state": {"method": "r²SCAN", "program": "our DFT code", "energy_above_hull_meV_per_atom": 0, "magnetic_order_without_4f_moments": "none"}, "run_times": {"this_property": ["Our DFT code, r²SCAN relaxation in a fixed cell for the elastic constants, 6 runs (24 atoms, 1,254 k-points, 5 steps): 3.2 to 4.7 min each on 16 vCPUs (AMD EPYC), summing to 24 min."]}}